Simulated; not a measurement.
{"material": "Re(0001) on Sc₂O₃(110) (bixbyite structure)", "family": "metal films on oxides and halides", "design": {"metal": "Re(0001)", "substrate": "Sc2O3(110)"}, "interface": "Re(0001) on Sc₂O₃(110) (bixbyite structure)", "metal_structure": "hcp", "model": "A clean film on a clean face, at 0 K. It is strained to a common cell with at least six of its atoms to a layer, and never to a smaller one or a multiple of that, even where the two lattices match, so it usually meets the face at many different sites. The work of adhesion is the work to part them, or twice the metal's surface energy if that is less. The contact angle follows from it by the Young–Dupré equation.", "method": "r²SCAN+rVV10 with PAW at 450 eV, in the DFT code. The learned potential PET-MAD searched for the face's reconstruction and the film's placing, and DFT relaxed the lowest that it found, with the ceramic's lower half held and the film's outer layers rigid. There is no dipole correction. Each material's crystal and surface energy, and an insulator's band edges, were calculated once beforehand, and aren't among this design's timed runs.", "check_against_measurements": {"summary": "The work of adhesion was compared with published wetting, mostly read at second hand (Harding 1970, Ogino 1973, Li 1992, Gladkikh 2015, and others). Nearly all is of liquid drops, whose works were divided by 0.78, the median ratio of the liquids' measured tensions to the calculated surface energies. On 46 pairs, changes were 0.73 J/m² off, against 0.84 for predicting none, but changes of substrate alone were no better than predicting none, and Fe, Co and Ni on silica came out about 1 J/m² too low. So the least change is supported only for a change of metal. A single contact angle, fitted to all pairs, does better, at 0.60. Pairs that reacted in the laboratory were left out, though some are allowed here, such as Ti on MgO. The angle was not scored, and the height and the barrier are unchecked. Three pairs that were found later, on Y₂O₃ and BaTiO₃, were missed by 0.4 to 0.6 J/m², and leave those figures nearly as they are. Only 16 of the listed crystals were compared, so the rest are unchecked, as are films of Sb, Bi and compounds.", "properties": {"work of adhesion": {"bar": "missed, with an error in a change of 0.73 J/m² where at most 0.45 was allowed, and 73% of signs right where 80% were needed", "least_change_taken_as_resolved": "0.8 J/m²"}}, "failed": {"a work of adhesion's change between two substrates": "an error in a change of 0.68 J/m², against a bar of 0.45 and 0.60 for predicting no change"}}, "work_of_adhesion_J_per_m2": 1.53, "work_to_part_J_per_m2": 1.53, "work_to_part_before_sides_relax_J_per_m2": 1.96, "work_to_part_by_PET_MAD_J_per_m2": 1.41, "given_back_as_sides_relax_J_per_m2": {"film": 0.18, "ceramic": 0.25}, "contact_angle_degrees": 121, "metal_surface_energy_J_per_m2": 3.21, "ceramic_surface_energy_mean_of_both_faces_J_per_m2": 1.65, "first_layer_above_highest_ceramic_atom_angstrom": 1.89, "first_layer_to_nearest_ceramic_atom": {"Re–Sc": {"least_angstrom": 2.79, "mean_angstrom": 2.99, "film_atoms": 20, "film_atoms_near_the_least": 16, "near_means_within_angstrom": 0.35}, "Re–O": {"least_angstrom": 2.07, "mean_angstrom": 2.7, "film_atoms": 20, "film_atoms_near_the_least": 8, "near_means_within_angstrom": 0.35}}, "in_the_top_angstrom_of_a_cell_of_the_bare_face": "6 O and 4 Sc", "area_angstrom2": 136.2, "film_principal_strains": [0.0292, 0.0084], "angle_as_laid_between_film_shortest_in_plane_bond_and_face_shortest_repeat_degrees": 25.2, "k_mesh": [3, 2, 1], "electron_barrier_with_HSE06_edges_eV": 2.21, "ceramic_HSE06_gap_on_its_mesh_eV": 5.7, "barrier_range_over_the_middle_atoms_eV": 0.37, "barrier_definition": "The bulk's HSE06 conduction edge, lined up on the electrostatic potential at the slab's middle atoms, less the slab's r²SCAN+rVV10 Fermi level. The range is the span of those atoms' line-ups. That span is between single sites of a thin, relaxed slab, and isn't the mean's error. In 173 test designs the innermost atoms alone moved the mean by at most about 0.25 eV.", "bulk_HSE06_and_r2SCAN_edges_seconds_on_16_CPUs": 738, "structure_relaxed_by_PET_MAD": {"cell_angstrom": [[5.666, 8.012, 0.0], [-11.331, 8.012, 0.0], [0.0, 0.0, 32.201]], "elements": ["Sc", "Sc", "O", "O", "O", "O", "O", "O", "Sc", "Sc", "Sc", "Sc", "O", "O", "O", "O", "O", "O", "Sc", "Sc", "O", "O", "Sc", "Sc", "O", "O", "O", "O", "Sc", "Sc", "Sc", "Sc", "O", "O", "O", "O", "Sc", "Sc", "O", "O", "Sc", "Sc", "O", "O", "O", "O", "O", "O", "Sc", "Sc", "Sc", "Sc", "O", "O", "O", "O", "O", "O", "Sc", "Sc", "O", "O", "Sc", "Sc", "O", "O", "O", "O", "Sc", "Sc", "Sc", "Sc", "O", "O", "O", "O", "Sc", "Sc", "O", "O", "Sc", "Sc", "O", "O", "O", "O", "O", "O", "Sc", "Sc", "Sc", "Sc", "O", "O", "O", "O", "O", "O", "Sc", "Sc", "O", "O", "Sc", "Sc", "O", "O", "O", "O", "Sc", "Sc", "Sc", "Sc", "O", "O", "O", "O", "Sc", "Sc", "O", "O", "Sc", "Sc", "O", "O", "O", "O", "O", "O", "Sc", "Sc", "Sc", "Sc", "O", "O", "O", "O", "O", "O", "Sc", "Sc", "O", "O", "Sc", "Sc", "O", "O", "O", "O", "Sc", "Sc", "Sc", "Sc", "O", "O", "O", "O", "Sc", "Sc", "O", "O", "Re", "Re", "Re", "Re", "Re", "Re", "Re", "Re", "Re", "Re", "Re", "Re", "Re", "Re", "Re", "Re", "Re", "Re", "Re", "Re", "Re", "Re", "Re", "Re", "Re", "Re", "Re", "Re", "Re", "Re", "Re", "Re", "Re", "Re", "Re", "Re", "Re", "Re", "Re", "Re", "Re", "Re", "Re", "Re", "Re", "Re", "Re", "Re", "Re", "Re", "Re", "Re", "Re", "Re", "Re", "Re", "Re", "Re", "Re", "Re", "Re", "Re", "Re", "Re", "Re", "Re", "Re", "Re", "Re", "Re", "Re", "Re", "Re", "Re", "Re", "Re", "Re", "Re", "Re", "Re"], "positions_angstrom": [[1.056, 5.086, 5.617], [-1.777, 13.098, 5.617], [-5.975, 9.213, 5.5], [2.523, 9.213, 5.5], [-6.553, 14.744, 5.508], [-3.72, 6.732, 5.508], [0.433, 7.026, 5.58], [-8.065, 7.026, 5.58], [-7.3, 10.674, 5.794], [1.199, 10.674, 5.794], [-1.653, 6.725, 5.796], [-4.486, 14.737, 5.796], [-10.475, 8.684, 5.874], [-1.977, 8.684, 5.874], [-0.839, 4.728, 5.83], [-3.671, 12.741, 5.83], [2.112, 3.327, 5.669], [-0.72, 11.339, 5.669], [-4.054, 8.734, 5.96], [4.444, 8.734, 5.96], [-6.486, 11.991, 7.0], [-3.653, 3.979, 7.0], [1.596, 7.855, 7.01], [-6.903, 7.855, 7.01], [2.138, 5.746, 7.156], [-6.36, 5.746, 7.156], [-0.69, 2.316, 7.304], [-3.523, 10.328, 7.304], [-7.094, 13.99, 7.326], [-4.261, 5.977, 7.326], [1.361, 2.012, 7.245], [-1.472, 10.024, 7.245], [-7.857, 9.677, 7.42], [0.641, 9.677, 7.42], [-2.196, 6.198, 7.683], [-5.028, 14.211, 7.683], [-4.458, 12.124, 7.621], [-1.625, 4.112, 7.621], [3.655, 7.965, 7.674], [-4.843, 7.965, 7.674], [-7.31, 11.16, 8.888], [1.189, 11.16, 8.888], [-10.514, 8.743, 8.933], [-2.015, 8.743, 8.933], [0.821, 7.304, 8.915], [-7.677, 7.304, 8.915], [1.894, 3.238, 8.996], [-0.939, 11.25, 8.996], [1.614, 5.288, 9.134], [-6.884, 5.288, 9.134], [-4.035, 9.291, 9.107], [-1.202, 1.279, 9.107], [-0.41, 4.862, 9.195], [-3.242, 12.874, 9.195], [-7.555, 13.186, 9.267], [-4.722, 5.174, 9.267], [-5.269, 11.015, 9.269], [-2.437, 3.002, 9.269], [-1.206, 6.878, 9.362], [-9.705, 6.878, 9.362], [-4.995, 8.108, 10.507], [3.503, 8.108, 10.507], [-9.721, 9.876, 10.559], [-1.223, 9.876, 10.559], [-7.57, 10.054, 10.587], [0.928, 10.054, 10.587], [-5.253, 13.876, 10.77], [-2.42, 5.863, 10.77], [-7.082, 8.01, 10.808], [1.416, 8.01, 10.808], [-1.422, 4.009, 10.836], [-4.255, 12.021, 10.836], [-0.412, 2.149, 10.91], [-3.245, 10.161, 10.91], [1.897, 5.97, 11.083], [-6.601, 5.97, 11.083], [4.046, 6.153, 11.085], [-4.452, 6.153, 11.085], [-0.669, 7.912, 11.157], [-9.168, 7.912, 11.157], [-4.454, 9.162, 12.31], [-1.614, 1.143, 12.305], [-0.397, 4.992, 12.425], [-3.25, 13.002, 12.463], [1.899, 2.825, 12.438], [-0.948, 10.86, 12.414], [-5.261, 11.157, 12.496], [-2.426, 3.137, 12.48], [-1.619, 6.723, 12.542], [-4.449, 14.741, 12.57], [-7.29, 10.733, 12.574], [1.212, 10.74, 12.559], [-7.568, 12.788, 12.697], [-4.745, 4.786, 12.677], [-6.497, 8.743, 12.744], [2.02, 8.738, 12.723], [4.85, 7.274, 12.76], [-3.654, 7.3, 12.735], [1.623, 4.884, 12.848], [-6.883, 4.883, 12.838], [-9.292, 7.992, 14.017], [-0.795, 8.012, 13.951], [-1.212, 3.863, 14.028], [-4.062, 11.867, 14.066], [-3.528, 9.804, 14.076], [-0.665, 1.777, 14.046], [2.185, 6.329, 14.293], [-6.35, 6.335, 14.289], [-9.923, 10.018, 14.275], [-1.42, 10.005, 14.244], [4.248, 6.004, 14.32], [-4.247, 6.021, 14.283], [-4.994, 13.688, 14.441], [-2.179, 5.674, 14.348], [-7.831, 10.262, 14.623], [0.662, 10.25, 14.555], [-7.288, 8.164, 14.541], [1.212, 8.163, 14.503], [0.812, 4.015, 14.728], [-2.014, 12.0, 14.759], [-1.631, 7.132, 15.745], [-4.462, 15.146, 15.832], [-7.688, 12.781, 16.042], [-4.822, 4.753, 15.897], [-4.905, 11.286, 15.919], [-2.008, 3.269, 15.827], [4.718, 7.258, 15.962], [-3.748, 7.256, 15.93], [-4.048, 9.27, 16.062], [-1.255, 1.28, 16.029], [1.626, 5.309, 16.158], [-6.835, 5.313, 16.119], [-6.085, 8.878, 16.167], [2.351, 8.92, 16.18], [-10.407, 9.153, 16.133], [-1.881, 9.191, 16.122], [0.392, 7.021, 16.162], [-8.089, 6.992, 16.278], [-6.908, 10.876, 16.385], [1.635, 10.917, 16.3], [0.955, 4.035, 17.691], [-2.216, 12.327, 17.708], [-6.94, 13.988, 17.581], [-3.908, 5.825, 17.484], [-1.806, 6.005, 17.427], [-4.835, 14.134, 17.709], [-7.982, 9.852, 17.845], [0.372, 10.133, 17.786], [-1.285, 4.044, 17.628], [-4.238, 12.184, 17.641], [-7.026, 7.954, 17.722], [1.175, 8.111, 17.655], [2.36, 6.472, 17.91], [-5.886, 6.221, 17.877], [-3.667, 9.982, 18.025], [-0.911, 2.015, 17.956], [1.258, 2.079, 17.854], [-1.627, 10.377, 17.714], [-6.312, 11.984, 18.27], [-3.325, 3.923, 18.018], [5.094, 16.082, 20.204], [2.304, 12.054, 20.06], [-0.132, 10.81, 20.106], [2.746, 17.642, 20.071], [2.601, 14.932, 20.203], [-0.022, 13.783, 20.001], [-2.425, 12.462, 20.01], [0.466, 19.247, 20.074], [0.289, 16.49, 20.218], [-2.33, 15.218, 20.268], [-4.76, 14.136, 19.977], [-1.624, 20.737, 20.142], [-2.095, 17.956, 20.011], [-4.513, 16.789, 20.29], [-7.041, 15.664, 20.207], [-3.835, 22.512, 20.014], [-4.292, 19.823, 20.083], [-6.748, 18.348, 20.077], [2.052, 9.281, 20.233], [4.823, 13.418, 20.181], [0.401, 9.395, 22.278], [3.222, 13.372, 22.251], [0.694, 12.198, 22.169], [-1.859, 10.978, 22.154], [3.504, 16.204, 22.296], [0.935, 14.956, 22.24], [-1.56, 13.724, 22.228], [-4.117, 12.564, 22.108], [1.261, 17.792, 22.269], [-1.326, 16.6, 22.267], [-3.88, 15.328, 22.328], [-6.387, 14.144, 22.204], [-1.035, 19.352, 22.222], [-3.559, 18.233, 22.234], [-6.152, 16.998, 22.294], [-8.68, 15.756, 22.255], [-3.294, 21.009, 22.206], [-5.836, 19.791, 22.206], [2.973, 10.616, 22.235], [5.812, 14.594, 22.255], [5.12, 16.051, 24.476], [2.287, 12.045, 24.476], [-0.263, 10.843, 24.476], [2.854, 17.654, 24.476], [2.57, 14.849, 24.476], [0.021, 13.648, 24.476], [-2.529, 12.446, 24.476], [0.587, 19.256, 24.476], [0.304, 16.452, 24.476], [-2.246, 15.25, 24.476], [-4.795, 14.048, 24.476], [-1.679, 20.859, 24.476], [-1.962, 18.054, 24.476], [-4.512, 16.852, 24.476], [-7.061, 15.651, 24.476], [-3.945, 22.461, 24.476], [-4.228, 19.657, 24.476], [-6.778, 18.455, 24.476], [2.004, 9.241, 24.476], [4.836, 13.247, 24.476], [0.398, 9.374, 26.701], [3.231, 13.38, 26.701], [0.682, 12.179, 26.701], [-1.868, 10.977, 26.701], [3.514, 16.185, 26.701], [0.965, 14.983, 26.701], [-1.585, 13.781, 26.701], [-4.134, 12.579, 26.701], [1.248, 17.787, 26.701], [-1.301, 16.585, 26.701], [-3.851, 15.384, 26.701], [-6.4, 14.182, 26.701], [-1.018, 19.39, 26.701], [-3.568, 18.188, 26.701], [-6.117, 16.986, 26.701], [-8.666, 15.784, 26.701], [-3.284, 20.992, 26.701], [-5.834, 19.79, 26.701], [2.948, 10.576, 26.701], [5.781, 14.582, 26.701]]}, "structure_relaxed_by_DFT": {"cell_angstrom": [[5.666, 8.012, 0.0], [-11.331, 8.012, 0.0], [0.0, 0.0, 32.201]], "elements": ["Sc", "Sc", "O", "O", "O", "O", "O", "O", "Sc", "Sc", "Sc", "Sc", "O", "O", "O", "O", "O", "O", "Sc", "Sc", "O", "O", "Sc", "Sc", "O", "O", "O", "O", "Sc", "Sc", "Sc", "Sc", "O", "O", "O", "O", "Sc", "Sc", "O", "O", "Sc", "Sc", "O", "O", "O", "O", "O", "O", "Sc", "Sc", "Sc", "Sc", "O", "O", "O", "O", "O", "O", "Sc", "Sc", "O", "O", "Sc", "Sc", "O", "O", "O", "O", "Sc", "Sc", "Sc", "Sc", "O", "O", "O", "O", "Sc", "Sc", "O", "O", "Sc", "Sc", "O", "O", "O", "O", "O", "O", "Sc", "Sc", "Sc", "Sc", "O", "O", "O", "O", "O", "O", "Sc", "Sc", "O", "O", "Sc", "Sc", "O", "O", "O", "O", "Sc", "Sc", "Sc", "Sc", "O", "O", "O", "O", "Sc", "Sc", "O", "O", "Sc", "Sc", "O", "O", "O", "O", "O", "O", "Sc", "Sc", "Sc", "Sc", "O", "O", "O", "O", "O", "O", "Sc", "Sc", "O", "O", "Sc", "Sc", "O", "O", "O", "O", "Sc", "Sc", "Sc", "Sc", "O", "O", "O", "O", "Sc", "Sc", "O", "O", "Re", "Re", "Re", "Re", "Re", "Re", "Re", "Re", "Re", "Re", "Re", "Re", "Re", "Re", "Re", "Re", "Re", "Re", "Re", "Re", "Re", "Re", "Re", "Re", "Re", "Re", "Re", "Re", "Re", "Re", "Re", "Re", "Re", "Re", "Re", "Re", "Re", "Re", "Re", "Re", "Re", "Re", "Re", "Re", "Re", "Re", "Re", "Re", "Re", "Re", "Re", "Re", "Re", "Re", "Re", "Re", "Re", "Re", "Re", "Re", "Re", "Re", "Re", "Re", "Re", "Re", "Re", "Re", "Re", "Re", "Re", "Re", "Re", "Re", "Re", "Re", "Re", "Re", "Re", "Re"], "positions_angstrom": [[1.056, 5.086, 5.617], [-1.777, 13.098, 5.617], [-5.975, 9.213, 5.5], [2.523, 9.213, 5.5], [-6.553, 14.744, 5.508], [-3.72, 6.732, 5.508], [0.433, 7.026, 5.58], [-8.065, 7.026, 5.58], [-7.3, 10.674, 5.794], [1.199, 10.674, 5.794], [-1.653, 6.725, 5.796], [-4.486, 14.737, 5.796], [-10.475, 8.684, 5.874], [-1.977, 8.684, 5.874], [-0.839, 4.728, 5.83], [-3.671, 12.741, 5.83], [2.112, 3.327, 5.669], [-0.72, 11.339, 5.669], [-4.054, 8.734, 5.96], [4.444, 8.734, 5.96], [-6.486, 11.991, 7.0], [-3.653, 3.979, 7.0], [1.596, 7.855, 7.01], [-6.903, 7.855, 7.01], [2.138, 5.746, 7.156], [-6.36, 5.746, 7.156], [-0.69, 2.316, 7.304], [-3.523, 10.328, 7.304], [-7.094, 13.99, 7.326], [-4.261, 5.977, 7.326], [1.361, 2.012, 7.245], [-1.472, 10.024, 7.245], [-7.857, 9.677, 7.42], [0.641, 9.677, 7.42], [-2.196, 6.198, 7.683], [-5.028, 14.211, 7.683], [-4.458, 12.124, 7.621], [-1.625, 4.112, 7.621], [3.655, 7.965, 7.674], [-4.843, 7.965, 7.674], [-7.31, 11.16, 8.888], [1.189, 11.16, 8.888], [-10.514, 8.743, 8.933], [-2.015, 8.743, 8.933], [0.821, 7.304, 8.915], [-7.677, 7.304, 8.915], [1.894, 3.238, 8.996], [-0.939, 11.25, 8.996], [1.614, 5.288, 9.134], [-6.884, 5.288, 9.134], [-4.035, 9.291, 9.107], [-1.202, 1.279, 9.107], [-0.41, 4.862, 9.195], [-3.242, 12.874, 9.195], [-7.555, 13.186, 9.267], [-4.722, 5.174, 9.267], [-5.269, 11.015, 9.269], [-2.437, 3.002, 9.269], [-1.206, 6.878, 9.362], [-9.705, 6.878, 9.362], [-4.995, 8.108, 10.507], [3.503, 8.108, 10.507], [-9.721, 9.876, 10.559], [-1.223, 9.876, 10.559], [-7.57, 10.054, 10.587], [0.928, 10.054, 10.587], [-5.253, 13.876, 10.77], [-2.42, 5.863, 10.77], [-7.082, 8.01, 10.808], [1.416, 8.01, 10.808], [-1.422, 4.009, 10.836], [-4.255, 12.021, 10.836], [-0.412, 2.149, 10.91], [-3.245, 10.161, 10.91], [1.897, 5.97, 11.083], [-6.601, 5.97, 11.083], [4.046, 6.153, 11.085], [-4.452, 6.153, 11.085], [-0.669, 7.912, 11.157], [-9.168, 7.912, 11.157], [-4.46, 9.162, 12.314], [-1.618, 1.143, 12.312], [-0.396, 4.994, 12.401], [-3.246, 13.004, 12.436], [1.9, 2.817, 12.418], [-0.947, 10.854, 12.394], [-5.263, 11.16, 12.482], [-2.426, 3.139, 12.47], [-1.622, 6.717, 12.552], [-4.45, 14.737, 12.578], [-7.291, 10.732, 12.582], [1.212, 10.739, 12.563], [-7.563, 12.786, 12.68], [-4.74, 4.782, 12.663], [-6.494, 8.739, 12.731], [2.022, 8.734, 12.71], [4.849, 7.278, 12.748], [-3.657, 7.297, 12.728], [1.625, 4.875, 12.848], [-6.882, 4.878, 12.845], [-9.295, 7.998, 13.996], [-0.797, 8.008, 13.937], [-1.2, 3.861, 14.027], [-4.05, 11.868, 14.061], [-3.523, 9.802, 14.049], [-0.659, 1.774, 14.033], [2.186, 6.333, 14.265], [-6.346, 6.341, 14.268], [-9.917, 10.016, 14.277], [-1.419, 10.003, 14.236], [4.249, 6.007, 14.316], [-4.253, 6.019, 14.29], [-4.994, 13.685, 14.411], [-2.178, 5.668, 14.335], [-7.829, 10.264, 14.602], [0.662, 10.246, 14.531], [-7.293, 8.165, 14.54], [1.208, 8.157, 14.502], [0.823, 4.014, 14.67], [-2.01, 12.005, 14.702], [-1.645, 7.13, 15.754], [-4.466, 15.139, 15.837], [-7.668, 12.771, 15.996], [-4.833, 4.738, 15.883], [-4.883, 11.29, 15.904], [-2.004, 3.269, 15.816], [4.723, 7.254, 15.944], [-3.77, 7.253, 15.905], [-4.039, 9.272, 16.052], [-1.24, 1.284, 16.033], [1.629, 5.308, 16.143], [-6.845, 5.311, 16.122], [-6.088, 8.884, 16.149], [2.381, 8.896, 16.126], [-10.399, 9.165, 16.135], [-1.892, 9.195, 16.092], [0.395, 7.024, 16.158], [-8.089, 7.012, 16.245], [-6.892, 10.882, 16.384], [1.634, 10.897, 16.292], [0.85, 4.036, 17.534], [-2.193, 12.255, 17.604], [-6.897, 13.945, 17.542], [-3.955, 5.813, 17.487], [-1.864, 5.993, 17.384], [-4.811, 14.073, 17.61], [-8.012, 9.873, 17.798], [0.384, 10.011, 17.685], [-1.334, 4.044, 17.631], [-4.217, 12.122, 17.658], [-7.054, 7.981, 17.69], [1.257, 8.071, 17.636], [2.412, 6.418, 17.864], [-5.927, 6.253, 17.836], [-3.647, 9.945, 17.98], [-0.939, 2.003, 17.948], [1.228, 2.128, 17.847], [-1.602, 10.32, 17.724], [-6.305, 11.963, 18.256], [-3.377, 3.903, 18.004], [5.082, 16.068, 20.197], [2.277, 12.046, 20.072], [-0.174, 10.811, 20.178], [2.729, 17.651, 20.088], [2.6, 14.881, 20.202], [-0.035, 13.761, 20.037], [-2.461, 12.44, 20.099], [0.481, 19.246, 20.168], [0.286, 16.465, 20.222], [-2.335, 15.21, 20.251], [-4.791, 14.078, 20.063], [-1.65, 20.76, 20.164], [-2.114, 17.94, 20.0], [-4.525, 16.782, 20.27], [-7.057, 15.672, 20.223], [-3.849, 22.468, 20.033], [-4.285, 19.771, 20.176], [-6.748, 18.365, 20.103], [2.018, 9.275, 20.239], [4.825, 13.35, 20.221], [0.379, 9.369, 22.259], [3.205, 13.364, 22.239], [0.673, 12.199, 22.197], [-1.883, 10.97, 22.19], [3.499, 16.195, 22.259], [0.938, 14.954, 22.226], [-1.577, 13.743, 22.234], [-4.14, 12.564, 22.186], [1.253, 17.775, 22.254], [-1.33, 16.594, 22.24], [-3.886, 15.338, 22.289], [-6.414, 14.152, 22.219], [-1.046, 19.373, 22.226], [-3.567, 18.202, 22.228], [-6.154, 17.002, 22.281], [-8.696, 15.757, 22.234], [-3.307, 21.002, 22.233], [-5.856, 19.777, 22.232], [2.956, 10.609, 22.235], [5.792, 14.588, 22.244], [5.108, 16.052, 24.495], [2.276, 12.046, 24.495], [-0.274, 10.844, 24.495], [2.842, 17.654, 24.495], [2.559, 14.85, 24.495], [0.01, 13.648, 24.495], [-2.54, 12.446, 24.495], [0.576, 19.257, 24.495], [0.293, 16.452, 24.495], [-2.257, 15.251, 24.495], [-4.806, 14.049, 24.495], [-1.69, 20.859, 24.495], [-1.973, 18.055, 24.495], [-4.523, 16.853, 24.495], [-7.072, 15.651, 24.495], [-3.956, 22.462, 24.495], [-4.24, 19.658, 24.495], [-6.789, 18.456, 24.495], [1.992, 9.242, 24.495], [4.825, 13.248, 24.495], [0.387, 9.375, 26.72], [3.22, 13.381, 26.72], [0.67, 12.179, 26.72], [-1.879, 10.977, 26.72], [3.503, 16.185, 26.72], [0.954, 14.984, 26.72], [-1.596, 13.782, 26.72], [-4.145, 12.58, 26.72], [1.237, 17.788, 26.72], [-1.312, 16.586, 26.72], [-3.862, 15.384, 26.72], [-6.412, 14.182, 26.72], [-1.029, 19.39, 26.72], [-3.579, 18.188, 26.72], [-6.128, 16.987, 26.72], [-8.678, 15.785, 26.72], [-3.296, 20.993, 26.72], [-5.845, 19.791, 26.72], [2.937, 10.577, 26.72], [5.769, 14.583, 26.72]]}, "run_times": ["search of a film's placings with PET-MAD (240 atoms): 172 s on 16 vCPUs (Intel Xeon).", "r²SCAN+rVV10 relaxation of a slab (240 atoms): 730 s on 60 vCPUs (AMD EPYC).", "r²SCAN+rVV10 relaxation of a slab, 4 runs (80 to 160 atoms): 62 to 1,071 s each on 16 vCPUs (AMD EPYC, Intel Xeon).", "r²SCAN+rVV10 levels of a slab (240 atoms): 111 s on 60 vCPUs (AMD EPYC)."]}